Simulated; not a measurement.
{"film": "amorphous InGaZnO₄ of low density (5.53 g/cm³)", "defect": "one added H", "method": "Plane-wave PAW DFT in VASP 6.6.1, with the potentials In_d, Ga_d_GW, Zn, O and H, at 450 eV, in a periodic amorphous cell of about 72 metal atoms, made self-consistent at the one k-point (¼, ¼, ¼). Each run begins with a rough one in PBEsol, which in a charged cell gives a BRMIX warning, as it starts from neutral atoms. Every run is a single point at a structure that r²SCAN relaxed in our DFT code, in a cell that a learned potential had quenched. A defect's structure is a minimum from a search about one site. It needn't be the lowest there, nor its charge the stable one. The cell has one defect for about 100 O, and a uniform background cancels any charge. Its O are matched to the perfect film's by the least movement, which also names any vacant site, and a distance from the defect is from the nearest of that site and its H. r²SCAN and LAK are meta-GGAs, and HSE06 is a screened hybrid. A shift is a core electron's binding energy, as XPS sees it, less its element's mean in the perfect cell. An initial-state shift has no hole, and is that of the depth of r²SCAN's 1s level, for the metals too. A shift with the hole comes from the cost in total energy of taking an electron from one atom's O 1s, In 3d, Ga 2p or Zn 2p shell and out of the cell, while the valence electrons relax, without spin, and the atoms and the other core electrons are held. That cost less the 1s level's depth is set against its mean over eight O, or two atoms of that metal, drawn at random from the perfect cell, and the difference is added to the initial-state shift. A defect's cell is aligned with the perfect one on the levels of the half of the atoms that lie furthest from the defect. The atoms described are any hydroxyl's O, the nearest metal to any H on metal and, where electrons are trapped, the nearby metal or pair of metals whose spheres gain most s electrons in r²SCAN. Beside an H, those must also match the metals that hold the electrons in our DFT code. If that leaves no O or no metal, the most changed one is added, which is that within 4 Å whose 1s level the defect moves most, up or down. In, Ga and Zn count as bonded to O within 2.65, 2.35 and 2.5 Å, and to H within 2.45, 2.2 and 2.25, and H to O within 1.3.", "film's_making": "The film is modelled by 8 cubic, periodic and stoichiometric cells of 168 atoms, with no surface and no hydrogen of their own. A learned potential cooled each from a melt, at 10 K/ps from 1,900 to 700 K, in a swollen box that it then released, which left it less dense, with wider voids. r²SCAN relaxed the cells to zero pressure, though a cube keeps a shear stress of about 1 GPa, and aged them: it put a vacancy (neutral, and +2) or a proton at each O, or a hydride beside each metal atom, relaxed, undid that and relaxed again, and kept any form that was over 0.04 eV lower with no O–O or metal–metal bond. A wider search can still find lower ones. A sputtered or ALD film isn't made so, and its structure may differ.", "known_errors": "An initial-state shift can have the wrong sign beside a defect: in our first 450 or so defects, r²SCAN's hole added 0.4 to 1.0 eV at a hydroxyl, and took 0.3 to 1.0 eV from a metal with trapped electrons, 0.2 ± 0.1 from a hydride's metal and 0.1 ± 0.2 from an O beside a vacancy. Beside a charged defect that was alone, with no free carriers, the shifts would be roughly 0.2 eV higher for each positive charge and lower for each negative one, which can be 100% of them, and that isn't added. The few drawn atoms leave the zero of the shifts with a hole unsure by about 0.04 eV, or 8% of a shift of 0.5 eV. In five defects' cells, a cutoff of 600 eV or four k-points moved r²SCAN's shifts by at most 0.01 eV, or 2% of their mean size. Between gases, such shifts were within about 5% of those of PySCF with all electrons, though each metal had only two or three gases. No larger cell was tried, and no second code has repeated a film.", "lab_check": "Against hydroxyls' measured O 1s shifts in eight crystalline hydroxides and oxyhydroxides, r²SCAN's were 14% (0.16 eV) off on average, mostly too small, which passes our bar of 25%. LAK's and HSE06's were 12% off. In amorphous InGaZnO₄, ZnGa₂O₄ and ZnAl₂O₄, seven separations of O 1s from a metal's line, less the same in that metal's own oxide, were 92% (0.23 eV) off in r²SCAN, which misses that bar, though the sources themselves scatter by 0.1 to 0.3 eV. The shifts of metal–metal bonds in GaSe and InSe had the right sign and were 33% too small, but are too few for a test. No shift at a vacancy or a hydride was checked.", "series": "XPS shifts: added H atoms in amorphous InGaZnO₄ of low density (5.53 g/cm³)", "cell": {"name": "cell 1, site 158", "atoms_with_no_defect": "In24 Ga24 Zn24 O96", "side_Å": 13.11, "film's_density_g/cm³": 5.53}, "charge": "−1", "hydrogen_is": "H on metal", "atoms_within_4_Å_of_the_defect_or_described_below,_by_their_numbers_in_this_cell,_xyz_in_Å": "H 168: 0.00 0.00 0.00; Zn 61: 0.85 -1.47 0.46; In 8: -1.41 1.24 -0.52; O 122: 1.26 -1.67 -1.57; O 102: -0.06 -1.26 2.33; Ga 33: 0.33 -0.45 -2.59; O 80: -2.61 -0.31 0.40; Zn 62: -1.70 -0.14 2.12; O 135: 2.71 -0.61 0.40; O 90: -1.25 0.41 -2.53; O 95: 0.02 2.77 -0.92; O 113: 1.77 0.77 -2.40; O 164: -1.55 1.86 1.90; Ga 36: 3.01 -0.52 -1.46; In 12: 2.12 2.60 -1.26; O 149: 1.21 -3.42 0.44; Ga 39: 1.40 -0.78 3.36; Ga 35: 3.40 0.80 1.36; O 111: 2.85 2.41 0.73; O 140: 2.49 0.66 2.98", "about_this_form": ["This form came from a search for H on metal, which usually isn't the lowest at this charge: in r²SCAN a hydroxyl beside a metal–metal bond is often lower."], "atoms": [{"line": "O 1s of atom 164", "is": "the most changed O within 4 Å", "neighbours_(and_how_many_O_each_metal_has)": "Ga at 1.87 Å (4 O), Zn at 2.02 Å (4 O), In at 2.24 Å (6 O), In at 2.50 Å (5 O)", "from_the_defect_Å": 3.08, "in_the_perfect_film": "Ga at 1.84 Å (4 O), Zn at 1.94 Å (4 O), In at 2.16 Å (5 O)", "moved_from_there_Å": 0.34, "initial-state_shift_in_r²SCAN_eV": 0.0, "of_which_the_change_from_the_perfect_film_eV": 0.38, "shift_with_the_hole_eV": {"r²SCAN": 0.01, "LAK": 0.03, "HSE06": 0.0}}, {"line": "Zn 2p of atom 61", "is": "the nearest metal to an H on metal", "neighbours": "O at 1.98, 2.05, 2.08 and 2.09 Å; H at 1.75 Å; nearest metal Ga at 3.03 Å", "from_the_defect_Å": 1.75, "in_the_perfect_film": "O at 1.92, 1.98, 1.98 and 1.99 Å; nearest metal Ga at 2.92 Å", "moved_from_there_Å": 0.3, "initial-state_shift_in_r²SCAN_eV": 0.28, "of_which_the_change_from_the_perfect_film_eV": -0.01, "shift_with_the_hole_eV": {"r²SCAN": 0.12, "LAK": 0.11, "HSE06": 0.12}}], "other_atoms_within_4_Å": {"columns": "the atom (and its neighbours), its distance from the defect in Å, its initial-state shift in r²SCAN, and the change in that from the perfect film, in eV", "rows": ["In 8 (5 O and 1 H, was 6 O) 1.95 -0.09 -0.14", "O 122 (InGa2Zn) 2.62 0.31 -0.04", "O 102 (GaZn3) 2.65 0.84 -0.33", "Ga 33 (4 O) 2.65 0.24 0.16", "O 80 (In2Zn) 2.66 -0.51 -0.35", "Zn 62 (4 O) 2.72 0.04 0.04", "O 135 (Ga2Zn) 2.81 0.18 -0.12", "O 90 (InGaZn) 2.86 0.08 0.21", "O 95 (In2Zn2) 2.92 -0.21 0.26", "O 113 (InGa2Zn) 3.08 0.46 0.07", "Ga 36 (5 O) 3.38 0.42 -0.01", "In 12 (6 O) 3.59 0.13 0.18", "O 149 (InGaZn) 3.65 -0.37 -0.04", "Ga 39 (4 O) 3.72 0.15 -0.13", "Ga 35 (4 O) 3.75 -0.11 0.03", "O 111 (InGa2) 3.80 -0.29 0.15", "O 140 (Ga3) 3.94 0.75 -0.01"]}, "initial-state_shifts_in_r²SCAN_of_the_cell's_96_O": {"mean_change_from_the_perfect_film_of_the_11_within_4_Å_eV": 0.02, "greatest_eV": {"here": 0.88, "at_the_same_sites_in_the_perfect_film": 1.17}, "number_over_+0.8_eV": {"here": 3, "at_the_same_sites_in_the_perfect_film": 2}}, "rough_addition_to_the_shifts_beside_the_defect_if_it_were_alone,_with_no_background_or_free_carriers,_as_a_point_charge_in_the_film's_calculated_static_permittivity_eV": -0.23, "mean_seconds_for_one_hole_on_16_vCPUs,_with_the_last_two_starting_from_r²SCAN's_orbitals": {"the start in PBEsol": 268, "r²SCAN": 334, "LAK": 419, "HSE06": 2280}, "run_times": ["r²SCAN ground state, with core levels and field gradients, in VASP, 2 runs (168 to 169 atoms): 438 to 1,008 s each on 16 vCPUs (AMD EPYC).", "single points with a core hole in r²SCAN, then LAK, then HSE06, in VASP, 2 runs (169 atoms): 2,622 to 3,980 s each on 16 vCPUs (Intel Xeon).", "LAK ground state, with core levels and field gradients, in VASP (169 atoms): 1,009 s on 16 vCPUs (AMD EPYC).", "HSE06 ground state, with core levels and field gradients, in VASP (169 atoms): 1,963 s on 16 vCPUs (Intel Xeon)."]}